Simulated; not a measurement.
{"formula": "SrTiO3", "space_group": "Imma", "property": "refractive index and optical absorption", "method": {"name": "r²SCAN by independent particles, moved to HSE06's gap, without excitons, local fields, phonons or spin–orbit coupling", "program": "dft", "known_error": "In our tests on 54 crystals with direct gaps over 1.2 eV, it missed the refractive index measured below the gap by 3% on average, while Abbe numbers were about a quarter too high, and absorption near the edge was often only half the measured."}, "notes": ["The onsets share the error of HSE06's gap. In our tests on 25 oxides of early transition metals to which it gave 2 to 4 eV, HSE06 missed the measured gap, mostly an edge of absorption, by 0.4 eV on average, and was usually too wide.", "The remaining notes are on the crystal's structure and ground state.", "The gap in r²SCAN is typically 20 to 30% too narrow, by our tests."], "values": {"refractive_index_at_long_wavelengths": 2.23, "electronic_permittivity": 4.97, "refractive_index_at_589_nm": 2.32, "birefringence_at_long_wavelengths": 0.003, "birefringence_at_589_nm": 0.003, "abbe_number": 18, "onset_of_direct_absorption_at_1_per_μm_eV": 3.72, "onset_above_band_gap_eV": 0.34, "onset_of_direct_absorption_at_10_per_μm_eV": 4.04, "direct_absorption_at_589_nm_per_μm": 0, "efficiency_of_an_ideal_solar_cell_0.5_μm_thick_by_direct_absorption_percent": 0.5}, "measured": ["The measured electronic permittivity is 5.1, for light of 0.9 eV, at 300 K, by ellipsometry, on a single crystal, for the crystal whose published structure has space group Pm-3m (Rössle et al., arXiv:1309.1245, 2013).", "The measured refractive index is 2.264, for light of 2,000 nm, by minimum deviation in a prism, on a single crystal, for the crystal whose published structure has space group Pm-3m (Bond, Journal of Applied Physics, 1965).", "An index that is measured with visible or near-infrared light lies above its long-wavelength limit, and the more so the nearer the light is to the gap.", "Measured on SrTiO3 (Pm-3m): electronic permittivity 6.1 (from refractive index squared).", "Measured on SrTiO3 (cubic perovskite, Pm-3m): electronic permittivity 5.1 (single crystal, ellipsometry).", "Measured on SrTiO3 (phase not stated): refractive index 2.38 (4.2 to 300 K).", "Measured on SrTiO3 (cubic, Pm-3m): refractive index 2.41 (mean index).", "Measured on SrTiO3 (phase not stated): size of the birefringence 0.001 (single crystal, 99% 18O-substituted, ferroelectric, approximate low-temperature maximum, zero field, rotating analyzer).", "Measured on SrTiO3 (phase not stated): size of the birefringence 0.0024 (single crystal, fully 18O-substituted, approximate low-temperature maximum, under 1.40 kV/cm along [110], rotating analyzer)."], "structure": {"cell": {"a": 5.522, "b": 7.805, "c": 5.53}, "sites": [["Sr", "4e", 0, 0.25, 0.5003], ["Ti", "4a", 0, 0, 0], ["O", "4e", 0, 0.25, 0.0228], ["O", "8g", 0.25, 0.5115, 0.25]], "relaxed_in": "r²SCAN", "starting_structure": "a calculated one from the Open Quantum Materials Database"}, "ground_state": {"method": "r²SCAN", "program": "dft", "energy_above_hull_meV_per_atom": 0, "magnetic_order": "none"}, "notes_on_the_results": {"notes": ["Every transition is moved up by 1.08 eV, which makes the least direct gap 3.38 eV, as in HSE06. That is also its band gap.", "The transition across r²SCAN's least direct gap, at Γ, is forbidden or nearly so: its Kane energy 2|p|²/m is under 0.01 eV. The first transition at that point whose mean Kane energy is 1 eV or more lies 0.34 eV higher.", "Direct absorption that is under 1 per μm, but can still matter in a thick piece, begins at the least direct gap of 3.38 eV.", "The polarisations' onsets lie close together: their spread, from where one reaches 1 per μm to where all do, is 0.01 eV.", "Up to 10 eV, the mean ε₂, smoothed, has a peak of 8.6 at 5.8 eV.", "The remaining notes are on the crystal's structure and ground state.", "The crystal's relaxation began in space group Pnma with 20 atoms in the primitive cell, and ended within 0.03 Å of the higher symmetry of space group Imma."]}, "run_times": {"this_property": ["HSE06 single point with band energies (10 atoms, 4×4×4 k-mesh, bands at 4 k-points): 13 s on 16 vCPUs (AMD EPYC).", "r²SCAN single point with independent-particle optics, 2 runs (10 atoms, 5×5×5 k-mesh): 8 s (1 k-point for the optics, 35 empty bands) and 81 s (48 empty bands) on 4 vCPUs (AMD EPYC).", "Together these used 9.4 vCPU-minutes."]}}